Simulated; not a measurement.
{"formula": "HfZr2Al4C6", "space_group": "R-3m", "property": "band gap", "method": {"name": "HSE06, without phonons or spin–orbit coupling", "program": "dft", "known_error": "In our tests HSE06 closed several narrow gaps, of up to 0.3 eV, and an optical one of 0.75 eV. A zero can also be false where the real crystal has a lower symmetry."}, "structure": {"cell": {"a": 3.331, "c": 49.051}, "sites": [["Hf", "3a", 0, 0, 0], ["Zr", "6c", 0, 0, 0.3881], ["Al", "6c", 0, 0, 0.1479], ["Al", "6c", 0, 0, 0.2316], ["C", "6c", 0, 0, 0.0833], ["C", "6c", 0, 0, 0.1921], ["C", "6c", 0, 0, 0.3062]], "relaxed_in": "r²SCAN", "starting_structure": "a calculated one, made by putting other elements into a structure from the Materials Project or the Crystallography Open Database and relaxing it with the learned potential PET-OMat"}, "values": {"band_gap_eV": 0.0}, "ground_state": {"method": "r²SCAN", "program": "dft", "energy_above_hull_meV_per_atom": 29, "band_gap_eV": 0.0, "band_gap_with_spin_orbit_eV": 0.0, "magnetic_order": "none"}, "run_times": {"this_property": ["HSE06 single point with band energies (13 atoms, 121 k-points, bands at 4 k-points): 27 s on 16 vCPUs (AMD EPYC)."]}}